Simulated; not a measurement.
{"formula": "Ca2Pd3AuSi4", "space_group": "P-4m2", "property": "Bader charges", "method": {"name": "r²SCAN, with Bader's analysis of the density", "program": "our DFT code", "known_error": "In our tests on over 100 crystals, our DFT code's and VASP's mean charges of an element differed by 0.01 e in the median, and by about 0.3 e at most, in perchlorates, where our DFT code's match a calculation with all the electrons."}, "notes": ["Sites are numbered by element in the order of the structure's list, and are given only where an element's atoms differ by 0.05 e or more.", "A Bader charge is not an oxidation state: in a salt it's usually smaller, and in an alloy it also counts how the atoms share the space.", "Our own script averages the atoms' charges, and gives any maximum of the density on a bond between two like atoms of a non-metal or metalloid to those atoms.", "Electrons between the atoms, as in an electride, count as an atom's unless the density has a maximum there.", "The values leave out spin–orbit coupling."], "structure": {"cell": {"a": 4.238, "c": 9.869}, "sites": [["Ca", "2g", 0, 0.5, 0.2484], ["Pd", "1a", 0, 0, 0], ["Pd", "1b", 0.5, 0.5, 0], ["Pd", "1c", 0.5, 0.5, 0.5], ["Au", "1d", 0, 0, 0.5], ["Si", "2g", 0, 0.5, 0.6349], ["Si", "2g", 0, 0.5, 0.8745]], "relaxed_in": "r²SCAN", "starting_structure": "a calculated one, made by putting other elements into a structure from the Materials Project or the Crystallography Open Database and relaxing it with the learned potential PET-OMat"}, "values": {"mean_charges_e": {"Ca": 1.43, "Pd": -0.77, "Au": -1.04, "Si": 0.12}, "charges_of_unlike_sites_e": {"Pd1": -0.81, "Pd2": -0.81, "Pd3": -0.68}, "mean_basin_volumes_Å3": {"Ca": 13.2, "Pd": 20.2, "Au": 23.1, "Si": 16.8}}, "ground_state": {"method": "r²SCAN", "program": "our DFT code", "energy_above_hull_meV_per_atom": 1, "magnetic_order": "none"}, "run_times": {"this_property": ["Our DFT code, r²SCAN single point with Bader charges (10 atoms, 486 k-points): 42 s on 4 vCPUs (AMD EPYC)."]}}